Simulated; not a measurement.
{"formula": "Y2Cu3GaAl4", "space_group": "P-4m2", "property": "Bader charges", "method": {"name": "r²SCAN, with Bader's analysis of the density", "program": "our DFT code", "known_error": "In our tests on over 100 crystals, our DFT code's and VASP's mean charges of an element differed by 0.01 e in the median, and by about 0.3 e at most, in perchlorates, where our DFT code's match a calculation with all the electrons."}, "notes": ["Sites are numbered by element in the order of the structure's list, and are given only where an element's atoms differ by 0.05 e or more.", "A Bader charge is not an oxidation state: in a salt it's usually smaller, and in an alloy it also counts how the atoms share the space.", "Our own script averages the atoms' charges, and gives any maximum of the density on a bond between two like atoms of a non-metal or metalloid to those atoms.", "Electrons between the atoms, as in an electride, count as an atom's unless the density has a maximum there."], "structure": {"cell": {"a": 4.115, "c": 10.298}, "sites": [["Y", "2g", 0, 0.5, 0.2527], ["Cu", "1a", 0, 0, 0], ["Cu", "2g", 0, 0.5, 0.6305], ["Ga", "1b", 0.5, 0.5, 0], ["Al", "1c", 0.5, 0.5, 0.5], ["Al", "1d", 0, 0, 0.5], ["Al", "2g", 0, 0.5, 0.8586]], "relaxed_in": "r²SCAN", "starting_structure": "a calculated one from the Alexandria database"}, "values": {"mean_charges_e": {"Y": 1.66, "Cu": -2.08, "Ga": -1.43, "Al": 1.09}, "charges_of_unlike_sites_e": {"Cu1": -1.21, "Cu2": -2.52, "Al1": 1.2, "Al2": 1.19, "Al3": 0.99}, "mean_basin_volumes_Å3": {"Y": 16.2, "Cu": 24.2, "Ga": 23.9, "Al": 11.4}}, "ground_state": {"method": "r²SCAN", "program": "our DFT code", "energy_above_hull_meV_per_atom": 46, "magnetic_order": "none"}, "run_times": {"this_property": ["Our DFT code, r²SCAN single point with Bader charges (10 atoms, 486 k-points): 40 s on 4 vCPUs (AMD EPYC)."]}}